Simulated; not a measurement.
{"formula": "ZnCrO4", "space_group": "Cmcm", "property": "Bader charges", "method": {"name": "r²SCAN, with Bader's analysis of the density", "program": "our DFT code", "known_error": "In our tests on over 100 crystals, our DFT code's and VASP's mean charges of an element differed by 0.01 e in the median, and by about 0.3 e at most, in perchlorates, where our DFT code's match a calculation with all the electrons."}, "notes": ["Sites are numbered by element in the order of the structure's list, and are given only where an element's atoms differ by 0.05 e or more.", "A Bader charge is not an oxidation state: in a salt it's usually smaller, and in an alloy it also counts how the atoms share the space.", "Our own script averages the atoms' charges, and gives any maximum of the density on a bond between two like atoms of a non-metal or metalloid to those atoms.", "The remaining notes are on the crystal's structure and ground state.", "The gap in r²SCAN is typically 20 to 30% too narrow, by our tests."], "values": {"mean_charges_e": {"Zn": 1.47, "Cr": 2.2, "O": -0.92}, "charges_of_unlike_sites_e": {"O1": -0.83, "O2": -1.01}, "mean_basin_volumes_Å3": {"Zn": 8.6, "Cr": 7.2, "O": 14.0}}, "structure": {"cell": {"a": 5.503, "b": 8.281, "c": 6.279}, "sites": [["Zn", "4a", 0, 0, 0], ["Cr", "4c", 0, 0.3587, 0.25], ["O", "8f", 0, 0.2461, 0.0412], ["O", "8g", 0.2481, 0.974, 0.25]], "relaxed_in": "r²SCAN", "starting_structure": "a calculated one from the Materials Project"}, "ground_state": {"method": "r²SCAN", "program": "our DFT code", "energy_above_hull_meV_per_atom": 0, "magnetic_order": "none"}, "run_times": {"this_property": ["Our DFT code, r²SCAN single point with Bader charges (12 atoms, 288 k-points): 15 s on 4 vCPUs (AMD EPYC)."]}}